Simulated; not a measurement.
{"formula": "ZnO", "space_group": "P6_3mc", "property": "point defect", "of": {"defect": "Rh on Zn's site"}, "method": {"name": "DD-RSH-CAM supercell at one k-point, with the atoms relaxed from where r²SCAN left them after a search in PBEsol, and corrected for its size, with r²SCAN's changes of energy in a larger supercell of 140 atoms", "program": "VASP 6.6.1, with our DFT code for the band gap and the permittivities, and pydefect 0.10.1 for the correction", "known_error": "Only four levels of V to Ni in semiconductors were checked, which were 0.5 eV from measured ones on average and up to 1.2; those tests had no larger supercell, no relaxation in the hybrid and no 4d or 5d guest. This method failed a later check on impurities of many sorts, though it would have passed without the cases in Ge. It missed 6 of 24 measured levels, and we allowed at most a fifth. With each missed one put at a band edge, it was off by 19% of the gap on average, and a guess of mid-gap by 28%. That leaves out 82 more, which it hadn't settled or hadn't been run for. Of the 17 in hosts other than Ge it missed 3, and was off by 14%, against that guess's 25%."}, "notes": ["Charges from +3 to −1 were calculated, in a supercell of 72 atoms whose images lie 9.7 Å apart. There, at one mean-value k-point, away from Γ, VASP relaxed 24 defect structures with PBEsol, and then, with r²SCAN, the best at each charge that the defect held. A relaxation stops, often at its first step in the second functional, once it is predicted to gain under 4 meV more in the first or 8 meV in the second, and that gain is counted. One that runs out of steps may have up to 50 meV left. The size correction (after Kumagai and Oba) uses a static permittivity of 8.8 to 9.7 by axis.", "Where Rh has a partly filled d or f shell, its levels are less sure, since its starting structures and spins come from semilocal functionals, and a hybrid too can misplace such a shell.", "Each charge's spin was chosen at a k-point that splits degenerate levels, and in PBEsol unless another came close there, so a higher one may be the true one. Only the nearest neighbours are listed, so longer bonds may be left out.", "The remaining notes are on the crystal's structure and ground state.", "The gap of an oxide of Zn, Cd, In or tetravalent Sn in r²SCAN is often half the real one."], "caution": "Some of these results are doubtful; see the notes after them.", "values": {"host_band_gap_eV": 3.92, "stable_charges": [3, 2, 1, 0], "transition_levels": [{"charges": "+3/+2", "above_valence_band_eV": 0.5, "below_conduction_band_eV": 3.42}, {"charges": "+2/+1", "above_valence_band_eV": 1.62, "below_conduction_band_eV": 2.3}, {"charges": "+1/0", "above_valence_band_eV": 1.74, "below_conduction_band_eV": 2.18}], "capture_of_a_carrier": {"charge_before": 1, "captures": "electron", "zero_phonon_line_eV": 2.18, "relaxation_energy_eV": 1.32, "mean_phonon_energy_meV": 71, "huang_rhys_factor": 18.7, "classical_barrier_to_nonradiative_capture_eV": 0.14, "emission_peak_if_radiative_eV": 0.85, "emission_width_at_300_K_eV": 0.77}}, "structure": {"cell": {"a": 3.235, "c": 5.212}, "sites": [["Zn", "2b", "1/3", "2/3", 0], ["O", "2b", "1/3", "2/3", 0.3795]], "relaxed_in": "r²SCAN", "starting_structure": "a measured one from the Crystallography Open Database"}, "ground_state": {"method": "r²SCAN", "program": "our DFT code", "energy_above_hull_meV_per_atom": 0, "magnetic_order": "none"}, "notes_on_the_results": {"notes": ["VASP then relaxed the perfect cell and five of the defect's structures in DD-RSH-CAM, on the same lattice. The perfect cell's atoms moved by up to 0.01 Å, which gained 0.01 eV, and the defect's structures were given the same moves beforehand. The valence-band top is the perfect cell's highest level, moved by r²SCAN's step from its k-point to the true top, and the gap of 3.9 eV is DD-RSH-CAM's by our DFT code. DD-RSH-CAM's share of exact exchange falls from 100% at short range to 23% at long range, which is the inverse of the crystal's electronic permittivity, and is half way between at 0.3 Å.", "With r²SCAN, VASP also relaxed the states that are stable or nearly so in a larger supercell, of 140 atoms whose images lie 12.4 Å apart, and corrected them likewise. That changed their energies by −0.27 eV at +3, −0.12 eV at +2, +0.01 eV at +1 and −0.01 eV at 0. DD-RSH-CAM wasn't run in that cell, and its energies at those charges are given the same changes. A still larger cell might move a level by up to as much again, either way.", "As the Fermi level rises through the gap, the defect's charge goes from +3 to +2, then +1, then 0. (+3/+2) lies 0.50 eV above the valence-band top and 3.42 eV below the conduction-band bottom. (+2/+1) lies 1.62 eV above the valence-band top and 2.30 eV below the conduction-band bottom. (+1/0) lies 1.74 eV above the valence-band top and 2.18 eV below the conduction-band bottom. No negative state was found to be stable in the gap.", "Counting from the valence-band top, the study from r²SCAN's energies, in HSE06's gap of 2.5 eV, has (+3/+2) at 0.25 eV; (+2/+1) at 1.12 eV; (+1/0) at 1.41 eV. That puts (+3/+2) 2.28 eV, (+2/+1) 1.41 eV and (+1/0) 1.11 eV below HSE06's conduction-band bottom.", "At a charge of +1, with two unpaired electrons and 77% of the atoms' spin on one Rh, it has 4 O at 1.94 to 2.10 Å, where Zn had 4 O at 1.97 Å. At a charge of 0, with three unpaired electrons and 83% of the atoms' spin on one Rh, it has 4 O at 2.10 to 2.13 Å, where Zn had 4 O at 1.97 Å. At a charge of +2, with one unpaired electron and 67% of the atoms' spin on one Rh, it has 5 O at 1.88 to 2.06 Å, where Zn had 4 O at 1.97 Å, and lies 0.3 Å off the site, and one O atom has moved 0.9 Å towards the defect's site. At a charge of +3, it has 5 O at 1.81 to 2.03 Å, where Zn had 4 O at 1.97 Å, and lies 0.3 Å off the site, and one O atom has moved 0.9 Å towards the defect's site.", "In DD-RSH-CAM some of the charge is in a band at a charge of −1, so that state is left out.", "The defect's own relaxation in DD-RSH-CAM gained 0.28 eV at +3, 0.13 eV at +2, 0.10 eV at +1 and 0.04 eV at 0.", "At a charge of +1 the defect can capture an electron from the conduction-band bottom, which frees 2.18 eV. The atoms then move, by 3.2 amu^½ Å in mass-weighted distance, and give 1.32 eV to phonons, so the emission peaks at 0.85 eV. Of that relaxation, 0.26 eV is the correction for the cell's size, mostly for the ions' polarisation beyond it. The motion and its forces are only those within the cell. By the forces that set off that motion, the phonons' mean energy is 71 meV, and so the Huang–Rhys factor is 19. That makes the band 0.72 eV wide at half its height in the cold, and 0.77 eV at 300 K. The two states' parabolas cross 0.14 eV up, which is the classical barrier to capture without light. Any error in DD-RSH-CAM's gap passes into these energies. Stiff modes rule the phonons' mean energy, so the Huang–Rhys factor is a lower bound. This isn't the light of a transition within Rh's own d or f shells, which wasn't calculated. This hybrid's light wasn't checked against measurement.", "The charge +1 is stable by only 0.06 eV, which is within this method's error, so it may not be stable at all. In our tests on nine oxides of Zn, Cd or main-group metals, DD-RSH-CAM's gap was always wider than the measured one, by 0.7 eV on average. So this gap may be too wide, and levels may lie nearer one edge or both than is given.", "The functionals r²SCAN, HSE06 and DD-RSH-CAM agree that this defect can turn positive (a donor level), but not on its charges: in r²SCAN and DD-RSH-CAM it is stable at a charge of +3, +2, +1 and 0; in HSE06 at +2, +1 and 0. A level counts here however deep it is, and needn't dope the crystal. Of the levels that can be compared, (+1/0) differs most: r²SCAN, HSE06 and DD-RSH-CAM put it 56%, 47% and 44% of the way up their gaps, and differ by 12% of the gap. These results aren't independent: each hybrid starts from r²SCAN's structures and spins and tries no other charge, and r²SCAN takes HSE06's band edges.", "Across a series of dopants on Zn's site in this crystal, r²SCAN and HSE06 mostly agree on the trend of the levels that both give as values. Among 14 dopants, 63 pairs of those levels have the same charges and lie at least 5% of the gap apart in some functional, and both put 62 of these pairs in the same order. That leaves out any level that one of them doesn't settle, on which they may agree less. On whether a dopant can turn positive, negative, both or neither anywhere in the gap, they agree for 13 of the 13 whose stable charges both give. DD-RSH-CAM has too few of those levels to be compared."]}, "run_times": {"this_property": ["Our DFT code, r²SCAN DFPT permittivity and Born charges with their ground state (4 atoms, 600 k-points, further k-points of its own for the field's response): 21 s on 4 vCPUs (Intel Xeon).", "Our DFT code, RPA@r²SCAN dielectric matrix at one q-point with its ground state (4 atoms, 18 k-points, 424 empty bands, 150 eV screening cutoff): 4 s on 4 vCPUs (Intel Xeon).", "Our DFT code, DD-RSH-CAM single point (4 atoms, 405 k-points): 11 s on 16 vCPUs (Intel Xeon).", "Our DFT code, DD-RSH-CAM's screened stand-in single point with band energies (4 atoms, 405 k-points, bands at 1 k-point): 10 s on 16 vCPUs (Intel Xeon).", "Our DFT code, r²SCAN single point (4 atoms, 245 k-points): 4 s on 4 vCPUs (Intel Xeon Platinum 8488C).", "Our DFT code, HSE06 single point with band energies (4 atoms, 405 k-points, bands at 1 k-point): 16 s on 16 vCPUs (AMD EPYC).", "Our DFT code, r²SCAN single point with band energies (4 atoms, 486 k-points, bands at 4 k-points): 6 s on 4 vCPUs (Intel Xeon Platinum 8488C).", "Our DFT code, r²SCAN DFPT Γ-point phonons, permittivity and Born charges with their ground state (4 atoms, 600 k-points, further k-points of its own for the field's response): 44 s on 4 vCPUs (Intel Xeon).", "pydefect, finite-size charge corrections, 33 runs: 2 to 4 s each on 4 vCPUs (AMD EPYC), summing to 91 s.", "Its runs, timed or not, include those on the perfect crystal, and the semilocal search for the defect's structures."]}}